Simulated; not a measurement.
{"series": "abstraction by a radical, as the face changes (reaction: NH₂(g) + H* → NH₃(g); crystal: diamond; cover of the other sites: H; at a surface C atom)", "what_changes": "the face", "about": "These values are gathered from the members' own records, and the series may have further members that aren't given here. A pair of members is compared in the methods that have both. The methods disagree on it if two put it in opposite orders, each by more than any stated margin, and it's otherwise too close to tell if one is within that margin. Signs are counted likewise. A percentage is null where the mean size is within the margin. Agreement between methods doesn't show that they're right.", "quantities": [{"quantity": "the barrier from the lowest earlier minimum on the surface to the saddle, in eV", "methods_and_checks": ["Plane-wave PAW DFT on slabs in the DFT code, with no zero-point terms. A learned potential proposed the structures, r²SCAN+rVV10 converged them, and any other method is a single point on those. This sort of step missed our check against measurements. Against 3 measured activation energies for an H atom to take hydrogen from silicon or diamond, with zero-point terms added and the lowest of our mechanisms for each, r²SCAN+rVV10 was off by 0.15 eV on average (131% of their mean size), and too low in each. Most of that error is diamond's, as silicon has almost no barrier. RPBE has no dispersion term, so can put a state that dispersion binds, as it does a large adsorbed molecule, far too high. The methods' agreement is therefore also counted without it. A value “on a cluster” is a hybrid's on the slab, corrected to the named method on a cluster that is cut from it, and so isn't independent of that hybrid's."], "members": [{"member": "(001)-2×1", "r²SCAN+rVV10": 0.17, "CCSD(T) on a cluster": 0.43, "HSE06-D3(BJ)": 0.24, "rev-vdW-DF2": 0.06, "RPBE": 0.2, "ωB97M-V on a cluster": 0.41}, {"member": "(110)", "r²SCAN+rVV10": 0.1, "CCSD(T) on a cluster": 0.35, "HSE06-D3(BJ)": 0.18, "rev-vdW-DF2": 0.01, "RPBE": 0.14, "ωB97M-V on a cluster": 0.33}, {"member": "(111)", "r²SCAN+rVV10": 0.11, "CCSD(T) on a cluster": 0.36, "HSE06-D3(BJ)": 0.18, "rev-vdW-DF2": 0.02, "RPBE": 0.16, "ωB97M-V on a cluster": 0.33}], "agreement": {"margin": 0.03, "all methods but CCSD(T) on a cluster and RPBE and ωB97M-V on a cluster": {"on_each_member's_sign": {"agree": 1, "disagree": 0, "too_close_to_tell": 2}, "on_each_pair's_order": {"agree": 2, "disagree": 0, "too_close_to_tell": 1}}, "all methods": {"on_each_member's_sign": {"agree": 1, "disagree": 0, "too_close_to_tell": 2}, "on_each_pair's_order": {"agree": 2, "disagree": 0, "too_close_to_tell": 1}}, "HSE06-D3(BJ) against r²SCAN+rVV10": {"on_each_member's_sign": {"agree": 3, "disagree": 0}, "on_each_pair's_order": {"agree": 2, "disagree": 0, "too_close_to_tell": 1}, "mean_difference": 0.0733, "mean_absolute_difference_as_percent_of_the_mean_size": 57.9, "mean_absolute_difference_in_changes_between_members_as_percent_of_their_mean_size": 14.3}, "rev-vdW-DF2 against r²SCAN+rVV10": {"on_each_member's_sign": {"agree": 1, "disagree": 0, "too_close_to_tell": 2}, "on_each_pair's_order": {"agree": 2, "disagree": 0, "too_close_to_tell": 1}, "mean_difference": -0.0967, "mean_absolute_difference_as_percent_of_the_mean_size": 76.3, "mean_absolute_difference_in_changes_between_members_as_percent_of_their_mean_size": 28.6}, "CCSD(T) on a cluster against r²SCAN+rVV10": {"on_each_member's_sign": {"agree": 3, "disagree": 0}, "on_each_pair's_order": {"agree": 2, "disagree": 0, "too_close_to_tell": 1}, "mean_difference": 0.253, "mean_absolute_difference_as_percent_of_the_mean_size": 200.0, "mean_absolute_difference_in_changes_between_members_as_percent_of_their_mean_size": 14.3}, "RPBE against r²SCAN+rVV10": {"on_each_member's_sign": {"agree": 3, "disagree": 0}, "on_each_pair's_order": {"agree": 2, "disagree": 0, "too_close_to_tell": 1}, "mean_difference": 0.04, "mean_absolute_difference_as_percent_of_the_mean_size": 31.6, "mean_absolute_difference_in_changes_between_members_as_percent_of_their_mean_size": 28.6}, "ωB97M-V on a cluster against r²SCAN+rVV10": {"on_each_member's_sign": {"agree": 3, "disagree": 0}, "on_each_pair's_order": {"agree": 2, "disagree": 0, "too_close_to_tell": 1}, "mean_difference": 0.23, "mean_absolute_difference_as_percent_of_the_mean_size": 181.6, "mean_absolute_difference_in_changes_between_members_as_percent_of_their_mean_size": 28.6}}}, {"quantity": "the largest rise on the whole way from the reactants to the products, any desorption included, in eV", "methods_and_checks": ["Plane-wave PAW DFT on slabs in the DFT code, with no zero-point terms. A learned potential proposed the structures, r²SCAN+rVV10 converged them, and any other method is a single point on those. This sort of step missed our check against measurements. Against 3 measured activation energies for an H atom to take hydrogen from silicon or diamond, with zero-point terms added and the lowest of our mechanisms for each, r²SCAN+rVV10 was off by 0.15 eV on average (131% of their mean size), and too low in each. Most of that error is diamond's, as silicon has almost no barrier. RPBE has no dispersion term, so can put a state that dispersion binds, as it does a large adsorbed molecule, far too high. The methods' agreement is therefore also counted without it. A value “on a cluster” is a hybrid's on the slab, corrected to the named method on a cluster that is cut from it, and so isn't independent of that hybrid's."], "members": [{"member": "(001)-2×1", "r²SCAN+rVV10": 0.24, "CCSD(T) on a cluster": 0.43, "HSE06-D3(BJ)": 0.24, "rev-vdW-DF2": 0.23, "RPBE": 0.23, "ωB97M-V on a cluster": 0.41}, {"member": "(110)", "r²SCAN+rVV10": 0.24, "CCSD(T) on a cluster": 0.35, "HSE06-D3(BJ)": 0.23, "rev-vdW-DF2": 0.23, "RPBE": 0.16, "ωB97M-V on a cluster": 0.33}, {"member": "(111)", "r²SCAN+rVV10": 0.24, "CCSD(T) on a cluster": 0.36, "HSE06-D3(BJ)": 0.22, "rev-vdW-DF2": 0.22, "RPBE": 0.17, "ωB97M-V on a cluster": 0.33}], "agreement": {"margin": 0.03, "all methods but CCSD(T) on a cluster and RPBE and ωB97M-V on a cluster": {"on_each_member's_sign": {"agree": 3, "disagree": 0}, "on_each_pair's_order": {"agree": 0, "disagree": 0, "too_close_to_tell": 3}}, "all methods": {"on_each_member's_sign": {"agree": 3, "disagree": 0}, "on_each_pair's_order": {"agree": 0, "disagree": 0, "too_close_to_tell": 3}}, "HSE06-D3(BJ) against r²SCAN+rVV10": {"on_each_member's_sign": {"agree": 3, "disagree": 0}, "on_each_pair's_order": {"agree": 0, "disagree": 0, "too_close_to_tell": 3}, "mean_difference": -0.01, "mean_absolute_difference_as_percent_of_the_mean_size": 4.2, "mean_absolute_difference_in_changes_between_members_as_percent_of_their_mean_size": null}, "rev-vdW-DF2 against r²SCAN+rVV10": {"on_each_member's_sign": {"agree": 3, "disagree": 0}, "on_each_pair's_order": {"agree": 0, "disagree": 0, "too_close_to_tell": 3}, "mean_difference": -0.0133, "mean_absolute_difference_as_percent_of_the_mean_size": 5.6, "mean_absolute_difference_in_changes_between_members_as_percent_of_their_mean_size": null}, "CCSD(T) on a cluster against r²SCAN+rVV10": {"on_each_member's_sign": {"agree": 3, "disagree": 0}, "on_each_pair's_order": {"agree": 0, "disagree": 0, "too_close_to_tell": 3}, "mean_difference": 0.14, "mean_absolute_difference_as_percent_of_the_mean_size": 58.3, "mean_absolute_difference_in_changes_between_members_as_percent_of_their_mean_size": null}, "RPBE against r²SCAN+rVV10": {"on_each_member's_sign": {"agree": 3, "disagree": 0}, "on_each_pair's_order": {"agree": 0, "disagree": 0, "too_close_to_tell": 3}, "mean_difference": -0.0533, "mean_absolute_difference_as_percent_of_the_mean_size": 22.2, "mean_absolute_difference_in_changes_between_members_as_percent_of_their_mean_size": null}, "ωB97M-V on a cluster against r²SCAN+rVV10": {"on_each_member's_sign": {"agree": 3, "disagree": 0}, "on_each_pair's_order": {"agree": 0, "disagree": 0, "too_close_to_tell": 3}, "mean_difference": 0.117, "mean_absolute_difference_as_percent_of_the_mean_size": 48.6, "mean_absolute_difference_in_changes_between_members_as_percent_of_their_mean_size": null}}}, {"quantity": "the saddle's energy from the gas, in eV", "methods_and_checks": ["Plane-wave PAW DFT on slabs in the DFT code, with no zero-point terms. A learned potential proposed the structures, r²SCAN+rVV10 converged them, and any other method is a single point on those. This sort of step missed our check against measurements. Against 3 measured activation energies for an H atom to take hydrogen from silicon or diamond, with zero-point terms added and the lowest of our mechanisms for each, r²SCAN+rVV10 was off by 0.15 eV on average (131% of their mean size), and too low in each. Most of that error is diamond's, as silicon has almost no barrier. RPBE has no dispersion term, so can put a state that dispersion binds, as it does a large adsorbed molecule, far too high. The methods' agreement is therefore also counted without it. A value “on a cluster” is a hybrid's on the slab, corrected to the named method on a cluster that is cut from it, and so isn't independent of that hybrid's."], "members": [{"member": "(001)-2×1", "r²SCAN+rVV10": 0.01, "CCSD(T) on a cluster": 0.32, "HSE06-D3(BJ)": 0.1, "rev-vdW-DF2": -0.13, "RPBE": 0.23, "ωB97M-V on a cluster": 0.29}, {"member": "(110)", "r²SCAN+rVV10": -0.1, "CCSD(T) on a cluster": 0.22, "HSE06-D3(BJ)": 0.03, "rev-vdW-DF2": -0.25, "RPBE": 0.16, "ωB97M-V on a cluster": 0.19}, {"member": "(111)", "r²SCAN+rVV10": -0.07, "CCSD(T) on a cluster": 0.25, "HSE06-D3(BJ)": 0.03, "rev-vdW-DF2": -0.21, "RPBE": 0.17, "ωB97M-V on a cluster": 0.21}], "agreement": {"margin": 0.03, "all methods but CCSD(T) on a cluster and RPBE and ωB97M-V on a cluster": {"on_each_member's_sign": {"agree": 0, "disagree": 1, "too_close_to_tell": 2}, "on_each_pair's_order": {"agree": 2, "disagree": 0, "too_close_to_tell": 1}}, "all methods": {"on_each_member's_sign": {"agree": 0, "disagree": 3}, "on_each_pair's_order": {"agree": 2, "disagree": 0, "too_close_to_tell": 1}}, "HSE06-D3(BJ) against r²SCAN+rVV10": {"on_each_member's_sign": {"agree": 0, "disagree": 0, "too_close_to_tell": 3}, "on_each_pair's_order": {"agree": 2, "disagree": 0, "too_close_to_tell": 1}, "mean_difference": 0.107, "mean_absolute_difference_as_percent_of_the_mean_size": 177.8, "mean_absolute_difference_in_changes_between_members_as_percent_of_their_mean_size": 36.4}, "rev-vdW-DF2 against r²SCAN+rVV10": {"on_each_member's_sign": {"agree": 2, "disagree": 0, "too_close_to_tell": 1}, "on_each_pair's_order": {"agree": 2, "disagree": 0, "too_close_to_tell": 1}, "mean_difference": -0.143, "mean_absolute_difference_as_percent_of_the_mean_size": 238.9, "mean_absolute_difference_in_changes_between_members_as_percent_of_their_mean_size": 9.1}, "CCSD(T) on a cluster against r²SCAN+rVV10": {"on_each_member's_sign": {"agree": 0, "disagree": 2, "too_close_to_tell": 1}, "on_each_pair's_order": {"agree": 2, "disagree": 0, "too_close_to_tell": 1}, "mean_difference": 0.317, "mean_absolute_difference_as_percent_of_the_mean_size": 527.8, "mean_absolute_difference_in_changes_between_members_as_percent_of_their_mean_size": 9.1}, "RPBE against r²SCAN+rVV10": {"on_each_member's_sign": {"agree": 0, "disagree": 2, "too_close_to_tell": 1}, "on_each_pair's_order": {"agree": 2, "disagree": 0, "too_close_to_tell": 1}, "mean_difference": 0.24, "mean_absolute_difference_as_percent_of_the_mean_size": 400.0, "mean_absolute_difference_in_changes_between_members_as_percent_of_their_mean_size": 36.4}, "ωB97M-V on a cluster against r²SCAN+rVV10": {"on_each_member's_sign": {"agree": 0, "disagree": 2, "too_close_to_tell": 1}, "on_each_pair's_order": {"agree": 2, "disagree": 0, "too_close_to_tell": 1}, "mean_difference": 0.283, "mean_absolute_difference_as_percent_of_the_mean_size": 472.2, "mean_absolute_difference_in_changes_between_members_as_percent_of_their_mean_size": 9.1}}}, {"quantity": "the adsorption energy, in eV", "methods_and_checks": ["Plane-wave PAW DFT on slabs in the DFT code, with no zero-point terms. A learned potential proposed the structures, r²SCAN+rVV10 converged them, and any other method is a single point on those. This sort of step missed our check against measurements. Against 3 measured activation energies for an H atom to take hydrogen from silicon or diamond, with zero-point terms added and the lowest of our mechanisms for each, r²SCAN+rVV10 was off by 0.15 eV on average (131% of their mean size), and too low in each. Most of that error is diamond's, as silicon has almost no barrier. RPBE has no dispersion term, so can put a state that dispersion binds, as it does a large adsorbed molecule, far too high. The methods' agreement is therefore also counted without it. A value “on a cluster” is a hybrid's on the slab, corrected to the named method on a cluster that is cut from it, and so isn't independent of that hybrid's."], "members": [{"member": "(001)-2×1", "r²SCAN+rVV10": -0.16, "CCSD(T) on a cluster": -0.11, "HSE06-D3(BJ)": -0.14, "rev-vdW-DF2": -0.18, "RPBE": 0.03, "ωB97M-V on a cluster": -0.12}, {"member": "(110)", "r²SCAN+rVV10": -0.2, "CCSD(T) on a cluster": -0.13, "HSE06-D3(BJ)": -0.15, "rev-vdW-DF2": -0.26, "RPBE": 0.02, "ωB97M-V on a cluster": -0.14}, {"member": "(111)", "r²SCAN+rVV10": -0.19, "CCSD(T) on a cluster": -0.11, "HSE06-D3(BJ)": -0.15, "rev-vdW-DF2": -0.23, "RPBE": 0.0, "ωB97M-V on a cluster": -0.12}], "agreement": {"margin": 0.03, "all methods but CCSD(T) on a cluster and RPBE and ωB97M-V on a cluster": {"on_each_member's_sign": {"agree": 3, "disagree": 0}, "on_each_pair's_order": {"agree": 0, "disagree": 0, "too_close_to_tell": 3}}, "all methods": {"on_each_member's_sign": {"agree": 0, "disagree": 0, "too_close_to_tell": 3}, "on_each_pair's_order": {"agree": 0, "disagree": 0, "too_close_to_tell": 3}}, "HSE06-D3(BJ) against r²SCAN+rVV10": {"on_each_member's_sign": {"agree": 3, "disagree": 0}, "on_each_pair's_order": {"agree": 0, "disagree": 0, "too_close_to_tell": 3}, "mean_difference": 0.0367, "mean_absolute_difference_as_percent_of_the_mean_size": 20.0, "mean_absolute_difference_in_changes_between_members_as_percent_of_their_mean_size": null}, "rev-vdW-DF2 against r²SCAN+rVV10": {"on_each_member's_sign": {"agree": 3, "disagree": 0}, "on_each_pair's_order": {"agree": 1, "disagree": 0, "too_close_to_tell": 2}, "mean_difference": -0.04, "mean_absolute_difference_as_percent_of_the_mean_size": 21.8, "mean_absolute_difference_in_changes_between_members_as_percent_of_their_mean_size": null}, "CCSD(T) on a cluster against r²SCAN+rVV10": {"on_each_member's_sign": {"agree": 3, "disagree": 0}, "on_each_pair's_order": {"agree": 0, "disagree": 0, "too_close_to_tell": 3}, "mean_difference": 0.0667, "mean_absolute_difference_as_percent_of_the_mean_size": 36.4, "mean_absolute_difference_in_changes_between_members_as_percent_of_their_mean_size": null}, "RPBE against r²SCAN+rVV10": {"on_each_member's_sign": {"agree": 0, "disagree": 0, "too_close_to_tell": 3}, "on_each_pair's_order": {"agree": 0, "disagree": 0, "too_close_to_tell": 3}, "mean_difference": 0.2, "mean_absolute_difference_as_percent_of_the_mean_size": 109.1, "mean_absolute_difference_in_changes_between_members_as_percent_of_their_mean_size": null}, "ωB97M-V on a cluster against r²SCAN+rVV10": {"on_each_member's_sign": {"agree": 3, "disagree": 0}, "on_each_pair's_order": {"agree": 0, "disagree": 0, "too_close_to_tell": 3}, "mean_difference": 0.0567, "mean_absolute_difference_as_percent_of_the_mean_size": 30.9, "mean_absolute_difference_in_changes_between_members_as_percent_of_their_mean_size": null}}}, {"quantity": "the reaction energy, in eV", "methods_and_checks": ["Plane-wave PAW DFT on slabs in the DFT code, with no zero-point terms. A learned potential proposed the structures, r²SCAN+rVV10 converged them, and any other method is a single point on those. This sort of step missed our check against measurements. Against 3 measured activation energies for an H atom to take hydrogen from silicon or diamond, with zero-point terms added and the lowest of our mechanisms for each, r²SCAN+rVV10 was off by 0.15 eV on average (131% of their mean size), and too low in each. Most of that error is diamond's, as silicon has almost no barrier. RPBE has no dispersion term, so can put a state that dispersion binds, as it does a large adsorbed molecule, far too high. The methods' agreement is therefore also counted without it. A value “on a cluster” is a hybrid's on the slab, corrected to the named method on a cluster that is cut from it, and so isn't independent of that hybrid's."], "members": [{"member": "(001)-2×1", "r²SCAN+rVV10": -0.24, "CCSD(T) on a cluster": -0.13, "HSE06-D3(BJ)": -0.22, "rev-vdW-DF2": -0.28, "RPBE": -0.32, "ωB97M-V on a cluster": -0.16}, {"member": "(110)", "r²SCAN+rVV10": -0.63, "CCSD(T) on a cluster": -0.48, "HSE06-D3(BJ)": -0.59, "rev-vdW-DF2": -0.69, "RPBE": -0.75, "ωB97M-V on a cluster": -0.52}, {"member": "(111)", "r²SCAN+rVV10": -0.42, "CCSD(T) on a cluster": -0.29, "HSE06-D3(BJ)": -0.4, "rev-vdW-DF2": -0.48, "RPBE": -0.54, "ωB97M-V on a cluster": -0.34}], "agreement": {"margin": 0.03, "all methods but CCSD(T) on a cluster and RPBE and ωB97M-V on a cluster": {"on_each_member's_sign": {"agree": 3, "disagree": 0}, "on_each_pair's_order": {"agree": 3, "disagree": 0}}, "all methods": {"on_each_member's_sign": {"agree": 3, "disagree": 0}, "on_each_pair's_order": {"agree": 3, "disagree": 0}}, "HSE06-D3(BJ) against r²SCAN+rVV10": {"on_each_member's_sign": {"agree": 3, "disagree": 0}, "on_each_pair's_order": {"agree": 3, "disagree": 0}, "mean_difference": 0.0267, "mean_absolute_difference_as_percent_of_the_mean_size": 6.2, "mean_absolute_difference_in_changes_between_members_as_percent_of_their_mean_size": 5.1}, "rev-vdW-DF2 against r²SCAN+rVV10": {"on_each_member's_sign": {"agree": 3, "disagree": 0}, "on_each_pair's_order": {"agree": 3, "disagree": 0}, "mean_difference": -0.0533, "mean_absolute_difference_as_percent_of_the_mean_size": 12.4, "mean_absolute_difference_in_changes_between_members_as_percent_of_their_mean_size": 5.1}, "CCSD(T) on a cluster against r²SCAN+rVV10": {"on_each_member's_sign": {"agree": 3, "disagree": 0}, "on_each_pair's_order": {"agree": 3, "disagree": 0}, "mean_difference": 0.13, "mean_absolute_difference_as_percent_of_the_mean_size": 30.2, "mean_absolute_difference_in_changes_between_members_as_percent_of_their_mean_size": 10.3}, "RPBE against r²SCAN+rVV10": {"on_each_member's_sign": {"agree": 3, "disagree": 0}, "on_each_pair's_order": {"agree": 3, "disagree": 0}, "mean_difference": -0.107, "mean_absolute_difference_as_percent_of_the_mean_size": 24.8, "mean_absolute_difference_in_changes_between_members_as_percent_of_their_mean_size": 10.3}, "ωB97M-V on a cluster against r²SCAN+rVV10": {"on_each_member's_sign": {"agree": 3, "disagree": 0}, "on_each_pair's_order": {"agree": 3, "disagree": 0}, "mean_difference": 0.09, "mean_absolute_difference_as_percent_of_the_mean_size": 20.9, "mean_absolute_difference_in_changes_between_members_as_percent_of_their_mean_size": 7.7}}}]}